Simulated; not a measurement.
{"step": "CH3CH* + O* → CH3C* + OH*", "face": "Ir(111)", "about": "Part of a network of reactions for the thermal atomic layer deposition of Ir on itself. The slab was cut from the crystal at rev-vdW-DF2's lattice (a = 3.859 Å), and is 11.1 Å thick, with its lowest 67% of atoms held. In rev-vdW-DF2's tests of this slab with Cl, CO and an adatom, a finer k-mesh than the energies' moved an energy of adsorption by up to 0.02 eV (1.0%), a wider cell (where the site was the same) by 0.05 eV (2.3%), and more held layers by 0.06 eV (2.9%), where the percentages are of those energies' mean size.", "method": "Plane-wave PAW DFT in our DFT code. rev-vdW-DF2 made the structures and vibrations, from starts that learned potentials proposed, and r²SCAN+rVV10, optB88-vdW and RPBE are single points on those structures. optB88-vdW is close kin to rev-vdW-DF2, so their agreement shows little, and RPBE has no dispersion, so it binds large fragments too weakly. A star marks what is adsorbed. Each fragment is alone in its cell on a clean face, where a film that grows is crowded and rough. Energies are electronic, with no zero-point energy unless they say so. The slab is Ir96, with its lowest 64 atoms held, in a cell of 1.03 nm² by 27.5 Å, with a dipole correction. Its k-mesh is 2×2 shifted for structures and 3×3 shifted for energies, which are extrapolated from a Gaussian smearing of 0.2 eV. Each energy had a search for lower electronic states. rev-vdW-DF2's also tested for a magnet, and the other methods have spin only where it found one. Reactants and products are each at their lowest found, and apart, from runs that aren't among those timed here.", "search": "The learned potential PET-MAD began 36 scans and 80 guesses with the bonds half made, and refined the lowest.", "known_errors": ["Against 9 binding energies of H, O and small molecules on Ru, Rh and Ir, derived from measurements, the mean absolute error was 0.33 eV (29% of the mean size) in rev-vdW-DF2, 0.49 (43%) in r²SCAN+rVV10, 0.33 (29%) in optB88-vdW and 0.29 (25%) in RPBE. In rev-vdW-DF2, all of them were too strong. RPBE's error is mostly that of NH₃ and two alkanes, which it binds too weakly or not at all. In rev-vdW-DF2, 7 differences between them of over 0.2 eV (0.61 on average) were 25% off, and 100% had the right sign. So rev-vdW-DF2 missed our pass mark (0.2 eV and 25%, with differences under 50% off and 85% right in sign). Trends between faces are barely tested. No measured case had a halogen, a precursor or a large ligand, or was on Mo or a compound.", "A random 162 steps were searched again on PET-MAD alone, about three times as hard and from another seed. In rev-vdW-DF2 its top was over 0.1 eV lower (about 14% of a typical barrier) in 24, and that much higher in 11. Only 10 of the lower ones were converged saddles that lead to the products, and those were at most 0.5 eV lower.", "As a test of the program alone, VASP made r²SCAN+rVV10 single points on the same structures for 1099 steps of smaller fragments without spin. Its barriers differed from our DFT code's by a mean 0.004 eV (0.6% of their mean size), and by at most 0.03."], "outcome": "Its barrier is unknown, which doesn't show that the step is slow. The search with the potential found no path from these reactants to these products.", "reaction_energy_eV": {"rev-vdW-DF2": -0.72, "r²SCAN+rVV10": -0.77, "optB88-vdW": -0.66, "RPBE": -0.76, "range": "0.11 eV, 15% of their mean size (0.11 eV without RPBE)", "signs": "agree"}, "run_times": ["a search for a fragment's poses with the learned potential PET-MAD (102 atoms): 210 s on 16 vCPUs (AMD EPYC).", "a search for a step's saddles with the learned potential PET-MAD (103 atoms): 2,742 s on 16 vCPUs (AMD EPYC)."]}